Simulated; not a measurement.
{"series": "Capture at the levels of Te_As–v_Ga in zinc-blende GaAs", "what_changes": "the charge", "about": "These values are gathered from the members' own records, and the series may have further members that aren't given here. A pair of members is compared in the methods that have both. The methods disagree on it if two put it in opposite orders, each by more than any stated margin, and it's otherwise too close to tell if one is within that margin. Signs are counted likewise. A percentage is null where the mean size is within the margin. Agreement between methods doesn't show that they're right.", "quantities": [{"quantity": "the level above the valence band, in eV", "methods_and_checks": ["DFT, in supercells of 120 to 224 sites, with the screened hybrid HSE06, r²SCAN with 1/ε∞ of exact exchange (DD-r²SCAN), the middle-range hybrid HISS and plain r²SCAN. Each has its own band edges and its own curves, along the line between the two charges' minima. A small v is a vacancy. HSE06's levels passed their lab check, missing 55 measured ones, mostly in Si, Ge and GaN, by 0.13 eV on average (10% of the gap), while HISS's and r²SCAN's failed it. HSE06's differences within a host missed by 0.14 eV, nearly their own mean size, its only three in oxides were about 0.4 eV too shallow, and no gate oxide or silicon nitride was checked."], "members": [{"member": "(0/-1)", "DD-r²SCAN": 0.33, "HISS": 0.42}, {"member": "(-1/-2)", "HSE06": 0.5, "DD-r²SCAN": 0.53, "HISS": 0.7}]}, {"quantity": "the mean of the two charges' relaxation energies, in eV", "methods_and_checks": ["DFT, in supercells of 120 to 224 sites, with the screened hybrid HSE06, r²SCAN with 1/ε∞ of exact exchange (DD-r²SCAN), the middle-range hybrid HISS and plain r²SCAN. Each has its own band edges and its own curves, along the line between the two charges' minima. A small v is a vacancy. These missed their lab check: 20 in HSE06, mostly in GaN, were too large by 0.17 eV on average (53% of their mean), as an offset and not a factor, though changes within a host were good to 28%."], "members": [{"member": "(0/-1)", "note": "HSE06's and DD-r²SCAN's rest on an extended curve."}, {"member": "(-1/-2)", "note": "HSE06's and DD-r²SCAN's rest on an extended curve."}]}, {"quantity": "the classical barrier to capturing an electron, in eV, where the level is in the gap and the curves give one under 2.5", "methods_and_checks": ["DFT, in supercells of 120 to 224 sites, with the screened hybrid HSE06, r²SCAN with 1/ε∞ of exact exchange (DD-r²SCAN), the middle-range hybrid HISS and plain r²SCAN. Each has its own band edges and its own curves, along the line between the two charges' minima. A small v is a vacancy. These missed their lab check: half of 16 in HSE06 were 0.12 to 2.3 eV where the measured activation energy is under 0.09, so a high one doesn't show that the real capture is slow."], "members": [{"member": "(0/-1)", "note": "HSE06's, DD-r²SCAN's and HISS's rest on an extended curve."}, {"member": "(-1/-2)", "note": "HSE06's, DD-r²SCAN's and HISS's rest on an extended curve."}]}, {"quantity": "the classical barrier to capturing a hole, in eV, where the level is in the gap and the curves give one under 2.5", "methods_and_checks": ["DFT, in supercells of 120 to 224 sites, with the screened hybrid HSE06, r²SCAN with 1/ε∞ of exact exchange (DD-r²SCAN), the middle-range hybrid HISS and plain r²SCAN. Each has its own band edges and its own curves, along the line between the two charges' minima. A small v is a vacancy. These missed their lab check: half of 16 in HSE06 were 0.12 to 2.3 eV where the measured activation energy is under 0.09, so a high one doesn't show that the real capture is slow."], "members": [{"member": "(0/-1)", "note": "HSE06's, DD-r²SCAN's, HISS's and r²SCAN's rest on an extended curve.", "HSE06": 0.07, "r²SCAN": 0.07}, {"member": "(-1/-2)", "note": "HSE06's is 0.2 to 0.3, by where the extension begins. r²SCAN's rests on an extended curve."}]}]}